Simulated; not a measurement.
{"material": "amorphous Al₀.₇Si₀.₃O₁.₆₅ on monolayer WS₂", "family": "amorphous insulators on monolayer channels", "design": {"channel": "WS2", "host": "Al", "guest": "Si", "share": 0.3, "nitrogen": 0}, "what": "one cell of amorphous Al₀.₇Si₀.₃O₁.₆₅", "formula": "Al32O76Si14", "method": "Quenched from the melt with the learned potential PET-MAD, which also gave the vibrations, and relaxed with its cell in r²SCAN (our DFT code). The gap with vibrations is from one snapshot, so its difference from the gap at rest is noisy. A gap is at Γ. It passes over one filled level for every 20 anions, and up to as many empty ones that are spread over fewer than ten atoms. Our DFT code is version 0.2.0, and VASP is version 6.6.1, in our patched build r10. PET-MAD gives forces in two ways, as the gradient of its energy and by a quicker direct prediction, which needn't agree with it. This cell was quenched with the gradient, and the glasses in the method's own check against measurements with the direct forces. The optical permittivity is from r²SCAN in VASP.", "check_against_measurements": {"summary": "This method failed its check, against 20 barriers for holes by photoemission on MoS₂ and WS₂ of one or more layers. A change of insulator was 1.31 eV off (root mean square), where 0.5 was allowed and predicting no change gives 1.28. The values were 1.0 eV off, and the worst, one each of TiO₂ and ZnO, 2.5 eV. Three changes of channel on silica were 0.95 eV off, against 0.57. Six conduction edges by internal photoemission were from 0.4 eV too low to 1.4 eV too high. These figures are from before hydrogen was tethered to the anions in the melt. The channel's gap, which the barrier for electrons subtracts, is unchecked, as are the density, the permittivity and the bonds.", "properties": {}}, "caveats": ["By our own rule, a cell is partly crystallised if its cations' strongest Bragg peak is over half a perfect crystal's. Glassy ones have 0.15 to 0.4 of it, and some lie between.", "The hybrid's gaps of these glasses can miss those of real films by about 2 eV either way. Silica's is 9.9 eV against a measured 8.9 (Afanas'ev and Stesmans, 2000)."], "quench_ps": 14.1, "partly_crystallised": false, "density_g_cm3": 2.536, "optical_permittivity_zz": 2.393, "gap_ev": {"r2scan": 4.45, "hse06": 5.548, "dielectric_dependent_pbe0": 7.998, "dielectric_dependent_pbe0_with_vibrations": 7.659}, "cations": {"Al": {"anions_around": 4.156, "median_bond_angstrom": 1.778}, "Si": {"anions_around": 4.0, "median_bond_angstrom": 1.618}}, "largest_force_left_ev_angstrom": 0.02, "structure_from_learned_potential": {"lattice_angstrom": [[11.776, 0.0, 0.0], [0.0, 11.776, 0.0], [0.0, 0.0, 11.776]], "sites_fractional": [["O", 0.2786, 0.4544, 0.1216], ["O", 0.2098, 0.3904, 0.5677], ["O", 0.404, 0.4753, 0.4491], ["O", 0.623, 0.4394, 0.3072], ["Al", 0.553, 0.4891, 0.4339], ["O", 0.4858, 0.6961, 0.9881], ["Al", 0.1979, 0.2407, 0.6118], ["O", 0.7769, 0.0879, 0.8501], ["Al", 0.3683, 0.22, 0.7973], ["O", 0.5667, 0.8395, 0.5008], ["O", 0.6638, 0.7916, 0.3014], ["O", 0.5753, 0.5259, 0.8071], ["Al", 0.8331, 0.7815, 0.8761], ["O", 0.2602, 0.8724, 0.0662], ["Al", 0.3591, 0.656, 0.9356], ["O", 0.2472, 0.0661, 0.9348], ["Al", 0.576, 0.3296, 0.2124], ["Al", 0.3685, 0.3948, 0.5789], ["Al", 0.1605, 0.0604, 0.8112], ["Al", 0.4289, 0.8732, 0.5357], ["Si", 0.6148, 0.7276, 0.0143], ["O", 0.0197, 0.3844, 0.4453], ["Si", 0.9545, 0.3357, 0.7246], ["Al", 0.0646, 0.0815, 0.4172], ["O", 0.9945, 0.0308, 0.1184], ["Al", 0.3221, 0.1217, 0.4663], ["Si", 0.8123, 0.3011, 0.1172], ["O", 0.1552, 0.5708, 0.4584], ["Al", 0.8626, 0.6275, 0.4489], ["O", 0.9876, 0.4676, 0.7473], ["O", 0.9393, 0.2688, 0.1369], ["Al", 0.2093, 0.2495, 0.2723], ["O", 0.7027, 0.7261, 0.9073], ["O", 0.3107, 0.7121, 0.802], ["O", 0.4186, 0.887, 0.6825], ["O", 0.2276, 0.1863, 0.7477], ["Si", 0.908, 0.5764, 0.7167], ["Al", 0.3771, 0.625, 0.4043], ["O", 0.3724, 0.9895, 0.471], ["O", 0.5354, 0.6372, 0.4053], ["O", 0.0998, 0.582, 0.2042], ["O", 0.3508, 0.2416, 0.5493], ["Si", 0.6951, 0.4688, 0.8164], ["Al", 0.184, 0.8024, 0.7759], ["O", 0.023, 0.071, 0.8579], ["O", 0.7752, 0.5209, 0.7033], ["O", 0.5003, 0.3698, 0.0998], ["O", 0.0823, 0.1709, 0.3003], ["O", 0.3793, 0.0876, 0.0976], ["O", 0.3138, 0.6245, 0.2716], ["O", 0.0613, 0.7802, 0.1153], ["Al", 0.2797, 0.1759, 0.0271], ["Si", 0.2327, 0.5723, 0.1737], ["O", 0.7488, 0.2629, 0.0072], ["O", 0.9355, 0.137, 0.4759], ["O", 0.162, 0.7132, 0.6489], ["O", 0.7137, 0.1397, 0.41], ["O", 0.6006, 0.4226, 0.5549], ["O", 0.911, 0.6804, 0.7993], ["Si", 0.4741, 0.9658, 0.78], ["Si", 0.6762, 0.136, 0.2814], ["Al", 0.3798, 0.4062, 0.0252], ["Si", 0.1697, 0.7788, 0.0318], ["O", 0.7983, 0.4774, 0.4469], ["Si", 0.7813, 0.557, 0.0497], ["O", 0.1204, 0.7816, 0.906], ["Al", 0.4396, 0.4801, 0.7807], ["O", 0.3729, 0.5389, 0.6601], ["O", 0.3218, 0.1588, 0.3164], ["O", 0.7071, 0.0266, 0.2116], ["O", 0.9132, 0.2786, 0.8362], ["O", 0.8426, 0.9237, 0.437], ["O", 0.89, 0.8807, 0.9812], ["O", 0.8335, 0.9035, 0.7803], ["O", 0.7729, 0.4947, 0.9271], ["O", 0.3454, 0.2792, 0.9432], ["Al", 0.3469, 0.9698, 0.003], ["Al", 0.0773, 0.6696, 0.5352], ["Al", 0.7702, 0.4883, 0.2973], ["Al", 0.9047, 0.9996, 0.8864], ["O", 0.4371, 0.9196, 0.9032], ["O", 0.9154, 0.8193, 0.2453], ["O", 0.1823, 0.9394, 0.7349], ["Al", 0.619, 0.9003, 0.213], ["Si", 0.6293, 0.7484, 0.424], ["O", 0.2458, 0.6578, 0.0483], ["Al", 0.0382, 0.1618, 0.1558], ["O", 0.0569, 0.9412, 0.3812], ["O", 0.4507, 0.1019, 0.7769], ["Al", 0.974, 0.6637, 0.1905], ["O", 0.6279, 0.845, 0.0784], ["O", 0.1721, 0.1334, 0.506], ["O", 0.5431, 0.1876, 0.2646], ["Al", 0.9582, 0.2761, 0.5185], ["Si", 0.148, 0.4337, 0.447], ["O", 0.7933, 0.4426, 0.1455], ["Al", 0.7431, 0.4269, 0.578], ["O", 0.666, 0.6161, 0.0911], ["O", 0.3547, 0.7292, 0.5164], ["Si", 0.7352, 0.998, 0.7454], ["O", 0.9447, 0.6047, 0.5851], ["O", 0.6919, 0.3349, 0.7901], ["O", 0.4897, 0.9545, 0.2547], ["O", 0.3725, 0.507, 0.9116], ["Al", 0.4286, 0.082, 0.239], ["O", 0.7596, 0.0577, 0.6281], ["O", 0.7253, 0.2602, 0.2211], ["O", 0.9811, 0.7402, 0.4387], ["Al", 0.804, 0.0546, 0.4897], ["O", 0.7364, 0.6896, 0.4866], ["O", 0.6123, 0.9504, 0.767], ["Al", 0.7752, 0.2382, 0.8664], ["Al", 0.9572, 0.8922, 0.1164], ["O", 0.1785, 0.2221, 0.1238], ["O", 0.4099, 0.3456, 0.7266], ["O", 0.8735, 0.5984, 0.2961], ["Si", 0.946, 0.8622, 0.3753], ["O", 0.855, 0.3303, 0.6161], ["O", 0.893, 0.6308, 0.0666], ["O", 0.0452, 0.2659, 0.6462], ["O", 0.2122, 0.3779, 0.3407], ["Al", 0.3143, 0.6742, 0.6529]]}, "structure_after_r2scan": {"lattice_angstrom": [[11.841, -0.109, -0.173], [-0.109, 11.63, -0.072], [-0.173, -0.072, 11.761]], "sites_fractional": [["O", 0.2796, 0.4517, 0.1191], ["O", 0.2073, 0.396, 0.5684], ["O", 0.4034, 0.4778, 0.4512], ["O", 0.6228, 0.4423, 0.308], ["Al", 0.5518, 0.4894, 0.4342], ["O", 0.4865, 0.7011, 0.9945], ["Al", 0.1962, 0.2443, 0.611], ["O", 0.7749, 0.0824, 0.8503], ["Al", 0.366, 0.2225, 0.7935], ["O", 0.5742, 0.8418, 0.5032], ["O", 0.6613, 0.7929, 0.3018], ["O", 0.5795, 0.5244, 0.8079], ["Al", 0.8288, 0.7758, 0.8744], ["O", 0.2647, 0.8719, 0.066], ["Al", 0.3575, 0.6599, 0.9438], ["O", 0.2421, 0.0655, 0.935], ["Al", 0.5775, 0.3313, 0.2112], ["Al", 0.3651, 0.4045, 0.5814], ["Al", 0.1577, 0.0599, 0.8079], ["Al", 0.4357, 0.8735, 0.529], ["Si", 0.618, 0.7274, 0.0152], ["O", 0.0183, 0.3808, 0.4419], ["Si", 0.9544, 0.3308, 0.7272], ["Al", 0.0629, 0.0829, 0.4149], ["O", 0.99, 0.0303, 0.111], ["Al", 0.3235, 0.1262, 0.4683], ["Si", 0.8104, 0.2993, 0.1188], ["O", 0.1496, 0.5735, 0.454], ["Al", 0.8657, 0.6254, 0.4521], ["O", 0.9881, 0.4647, 0.7524], ["O", 0.9376, 0.2698, 0.1385], ["Al", 0.2097, 0.2492, 0.2718], ["O", 0.6987, 0.7222, 0.9054], ["O", 0.3087, 0.7184, 0.814], ["O", 0.4153, 0.8645, 0.6798], ["O", 0.224, 0.1885, 0.747], ["Si", 0.9103, 0.5732, 0.7185], ["Al", 0.3778, 0.6264, 0.4046], ["O", 0.386, 0.9989, 0.4773], ["O", 0.5351, 0.6384, 0.4058], ["O", 0.1, 0.5755, 0.201], ["O", 0.3479, 0.2489, 0.5519], ["Si", 0.6965, 0.4647, 0.8144], ["Al", 0.1815, 0.8001, 0.7812], ["O", 0.0195, 0.064, 0.846], ["O", 0.777, 0.5165, 0.7031], ["O", 0.5013, 0.3705, 0.0978], ["O", 0.0827, 0.1696, 0.2975], ["O", 0.378, 0.0933, 0.0974], ["O", 0.3139, 0.6247, 0.271], ["O", 0.0653, 0.781, 0.12], ["Al", 0.2765, 0.1791, 0.0262], ["Si", 0.2317, 0.5692, 0.1724], ["O", 0.7457, 0.2565, 0.0081], ["O", 0.9358, 0.1353, 0.4738], ["O", 0.1721, 0.7182, 0.6486], ["O", 0.7136, 0.1433, 0.416], ["O", 0.602, 0.4201, 0.5524], ["O", 0.9115, 0.678, 0.8027], ["Si", 0.4667, 0.9618, 0.7759], ["Si", 0.6759, 0.1392, 0.2861], ["Al", 0.3808, 0.4082, 0.0234], ["Si", 0.169, 0.7789, 0.0341], ["O", 0.8021, 0.4724, 0.4488], ["Si", 0.7813, 0.5549, 0.0506], ["O", 0.1152, 0.7826, 0.9084], ["Al", 0.4398, 0.4911, 0.7828], ["O", 0.3794, 0.5569, 0.6624], ["O", 0.3225, 0.1593, 0.3172], ["O", 0.7081, 0.0297, 0.2161], ["O", 0.9125, 0.2737, 0.8379], ["O", 0.8426, 0.922, 0.4328], ["O", 0.8902, 0.875, 0.9784], ["O", 0.8242, 0.8961, 0.7782], ["O", 0.7747, 0.4905, 0.9277], ["O", 0.3444, 0.2791, 0.9405], ["Al", 0.3455, 0.973, 0.0011], ["Al", 0.0817, 0.6715, 0.5382], ["Al", 0.7715, 0.485, 0.2995], ["Al", 0.9027, 0.995, 0.885], ["O", 0.4355, 0.9242, 0.9019], ["O", 0.9159, 0.8144, 0.2436], ["O", 0.188, 0.9374, 0.7362], ["Al", 0.6198, 0.9019, 0.2122], ["Si", 0.632, 0.7486, 0.4242], ["O", 0.2432, 0.6567, 0.0501], ["Al", 0.0361, 0.1626, 0.1529], ["O", 0.0567, 0.9409, 0.3785], ["O", 0.4371, 0.097, 0.7637], ["Al", 0.9768, 0.6594, 0.1938], ["O", 0.6394, 0.8475, 0.078], ["O", 0.1737, 0.1331, 0.5047], ["O", 0.5442, 0.1903, 0.2662], ["Al", 0.9552, 0.2767, 0.5183], ["Si", 0.145, 0.4351, 0.4452], ["O", 0.7904, 0.4416, 0.1461], ["Al", 0.7436, 0.4217, 0.5764], ["O", 0.6679, 0.6146, 0.0897], ["O", 0.3566, 0.7355, 0.5092], ["Si", 0.7301, 0.9932, 0.7425], ["O", 0.9492, 0.6039, 0.5892], ["O", 0.6913, 0.3288, 0.7881], ["O", 0.4902, 0.9554, 0.2489], ["O", 0.3754, 0.5115, 0.9141], ["Al", 0.428, 0.0836, 0.2396], ["O", 0.7606, 0.052, 0.6271], ["O", 0.7269, 0.2627, 0.2252], ["O", 0.981, 0.7415, 0.4438], ["Al", 0.8048, 0.0524, 0.4898], ["O", 0.7393, 0.687, 0.4841], ["O", 0.6034, 0.9528, 0.7583], ["Al", 0.7746, 0.2344, 0.8674], ["Al", 0.9572, 0.8876, 0.1152], ["O", 0.1762, 0.2224, 0.122], ["O", 0.4051, 0.3543, 0.729], ["O", 0.8778, 0.5941, 0.2994], ["Si", 0.9455, 0.8603, 0.3747], ["O", 0.8539, 0.3252, 0.6168], ["O", 0.8936, 0.6297, 0.0689], ["O", 0.0445, 0.2664, 0.6464], ["O", 0.2102, 0.3794, 0.3408], ["Al", 0.3329, 0.7031, 0.6595]]}, "run_times": ["r²SCAN and HSE06 on the channel in our DFT code, 2 runs (3 to 12 atoms): 22 to 28 s each on 16 vCPUs (AMD EPYC, Intel Xeon).", "melt and quench of the film with PET-MAD, 16 runs (147 atoms): 2,359 to 2,968 s each on 4 vCPUs (AMD EPYC).", "relaxation of the sheet on the film with PET-MAD and D3, 16 runs (183 atoms): 228 to 1,044 s each on 4 vCPUs (AMD EPYC, Intel Xeon).", "r²SCAN+rVV10 relaxation of the stack in our DFT code, 16 runs (183 atoms): 60 to 140 s each on 16 vCPUs (AMD EPYC, Intel Xeon).", "melt, quench and vibrations of the glass with PET-MAD, on its energy's gradient, 6 runs (122 atoms): 3,114 to 6,176 s each on 4 vCPUs (AMD EPYC, Intel Xeon).", "r²SCAN relaxation of the glass in our DFT code, 6 runs (122 atoms): 150 to 490 s each on 16 vCPUs (AMD EPYC, Intel Xeon).", "levels of the glass in our DFT code, once with HSE06 and twice with dielectric-dependent PBE0, 6 runs (122 atoms): 171 to 415 s each on 16 vCPUs (AMD EPYC, Intel Xeon)."]}